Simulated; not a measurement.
{"formula": "Li4SrP2", "space_group": "R-3m", "property": "infrared spectrum", "method": {"name": "r²SCAN, from the harmonic vibrations at Γ and the Born charges", "program": "dft", "known_error": "In our tests of r²SCAN on 200 measured infrared and Raman lines of 41 crystals, half of the frequencies were within 1.6% and nine in ten within 7%, soft ones worst, but no intensity was compared with a measurement."}, "notes": ["By symmetry, the optical modes are 3A1g + 3Eg, seen in Raman spectra alone; and 3A2u + 3Eu, seen in infrared spectra alone.", "Only a few kinds of bond are examined in naming a mode's motion, so it may also stretch others.", "The lines are at their harmonic, transverse frequencies. Stability away from Γ wasn't calculated. Intensities are areas, averaged over directions and for a mole of the formula as it's written. A relative one has the largest as 100, and is null where symmetry forbids the line. Brackets give the direction of the field that is absorbed. Only the main shares of the kinetic energy are given.", "The remaining notes are on the crystal's structure and ground state.", "The gap in r²SCAN is typically 20 to 30% too narrow, by our tests."], "values": {"infrared_active_lines": 6, "strongest_line_cm-1": 276, "its_intensity_km_per_mol": 1343, "total_intensity_km_per_mol": 3137, "highest_polar_longitudinal_frequency_cm-1": 475, "lines": [{"frequency_cm-1": 119, "symmetry": "Eu (⊥ c)", "relative_intensity": 14, "raman_active": false, "kinetic_energy": "Sr 50%, P 32%, Li 17%"}, {"frequency_cm-1": 141, "symmetry": "Eg", "relative_intensity": null, "raman_active": true, "kinetic_energy": "P 82%, Li 18%"}, {"frequency_cm-1": 163, "symmetry": "A2u (∥ c)", "relative_intensity": 44, "raman_active": false, "kinetic_energy": "P 59%, Sr 38%"}, {"frequency_cm-1": 209, "symmetry": "A1g", "relative_intensity": null, "raman_active": true, "kinetic_energy": "P 68%, Li 32%"}, {"frequency_cm-1": 250, "symmetry": "A2u (∥ c)", "relative_intensity": 3, "raman_active": false, "kinetic_energy": "Li 91%"}, {"frequency_cm-1": 276, "symmetry": "Eu (⊥ c)", "relative_intensity": 100, "raman_active": false, "kinetic_energy": "Li 74%, P 26%", "motion": "stretches Li–P"}, {"frequency_cm-1": 305, "symmetry": "A1g", "relative_intensity": null, "raman_active": true, "kinetic_energy": "Li 68%, P 32%"}, {"frequency_cm-1": 326, "symmetry": "Eg", "relative_intensity": null, "raman_active": true, "kinetic_energy": "Li 90%", "motion": "stretches Li–P"}, {"frequency_cm-1": 376, "symmetry": "A1g", "relative_intensity": null, "raman_active": true, "kinetic_energy": "Li 99%", "motion": "stretches Li–P"}, {"frequency_cm-1": 391, "symmetry": "A2u (∥ c)", "relative_intensity": 31, "raman_active": false, "kinetic_energy": "Li 90%", "motion": "stretches Li–P"}, {"frequency_cm-1": 447, "symmetry": "Eu (⊥ c)", "relative_intensity": 42, "raman_active": false, "kinetic_energy": "Li 93%", "motion": "stretches Li–P"}, {"frequency_cm-1": 453, "symmetry": "Eg", "relative_intensity": null, "raman_active": true, "kinetic_energy": "Li 92%", "motion": "stretches Li–P"}]}, "structure": {"cell": {"a": 4.284, "c": 23.526}, "sites": [["Li", "6c", 0, 0, 0.1377], ["Li", "6c", 0, 0, 0.4298], ["Sr", "3a", 0, 0, 0], ["P", "6c", 0, 0, 0.2458]], "relaxed_in": "r²SCAN", "starting_structure": "a calculated one from the Materials Project"}, "ground_state": {"method": "r²SCAN", "program": "dft", "energy_above_hull_meV_per_atom": 0, "magnetic_order": "none"}, "notes_on_the_results": {"notes": ["The Born charges, as means over directions and each element's atoms, are 0.87 for Li, 2.40 for Sr and −2.94 for P."]}, "run_times": {"this_property": ["r²SCAN DFPT Γ-point phonons, permittivity and Born charges with their ground state (7 atoms, 196 k-points, further k-points of its own for the field's response): 18 s on 16 vCPUs (AMD EPYC)."]}}